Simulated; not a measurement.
{"material": "amorphous SiO₂/largely crystalline HfO₂ with an oxide layer of 75% Sc and 25% Ga", "family": "dipole layers between amorphous silica and largely crystalline hafnia", "design": {"dopant": "Ga", "codopant": "Sc", "share": 75}, "added_cations_1e14_per_cm2": {"Ga": 1.81, "Sc": 5.44}, "method": "Learned potentials made this structure. NEP89 quenched the two films, and PET-MAD relaxed them, and then, with every mass set to 25 u, melted the middle of the stack at 5000 K, held it at 3200 K for 4.5 ps, cooled it to 1400 K in 9 ps and then to 100 K, and relaxed it. r²SCAN at 500 eV (PAW, Γ point, dipole correction) then relaxed it for up to 12 steps, towards 0.12 eV/Å. Atoms tagged 0 stayed where the potentials put them, and those tagged 2 moved as one body. The undoped stacks' and crystalline oxides' values were calculated beforehand in the DFT code, with the same PAW files. A threshold shift is the vacuum step of a blank, which is the same stack with a layer of HfO₂, less this stack's.", "check_against_measurements": "This method missed its check: for six elements, differences between mean shifts were 0.32 V off, where 0.25 was allowed and predicting no change gives 0.44. That supports a large change's direction, and not its size. The other quantities are unchecked. No measured shift was compared for Ga. Measured with Sc alone, in other stacks: −0.05 V for a whole film of its oxide, with fixed charge taken out (Adachi et al., ECS Transactions 11(4), 157, 2007).", "limits": "There is no silicon channel, gate metal or fixed charge, and the layer was put at the interface by hand. The potentials have no explicit long-range electrostatics. PET-MAD's energies favour large dipoles more than r²SCAN's do, so it probably exaggerates differences between layers. The slab's free faces can set its gap. The melt's height is fixed by an assumed volume for each oxide, which the added thickness mostly repeats.", "note": "This is one small glass. Its step scatters from glass to glass by 0.6 to 1.2 V, depending on the layer, so only the mean of many is a prediction. A state's shares are as the DFT code divides it among the atoms, and another division would give other shares.", "zero_of_the_shifts": "The blank only adds HfO₂ to HfO₂, which should shift nothing, yet its vacuum step lies 0.26 ± 0.05 V from that of the stack with no layer, for an unknown cause. So the zero of these shifts is unsure by about that much, and those from the blank were mostly more negative than the measured ones. This layer's mean shift is negative from the blank and positive from the stack with no layer, so the calculation doesn't show which way it moves a threshold.", "threshold_shift_of_all_cells_V": {"mean": -0.206, "standard_error": 0.065, "cells": 125, "mean_from_the_stack_with_no_layer": 0.062}, "r2SCAN": {"vacuum_step_hafnia_less_silica_eV": -0.716, "slab_gap_eV": 4.31, "highest_filled_state_shares": {"O": 0.94, "Si": 0.0, "Hf": 0.01, "Sc": 0.02, "Ga": 0.02}, "lowest_empty_state_shares": {"O": 0.31, "Si": 0.01, "Hf": 0.17, "Sc": 0.49, "Ga": 0.01}, "threshold_shift_V": -0.636, "largest_force_left_eV_per_angstrom": 1.21, "dopants": {"Ga": {"effective_coordination_number": 3.88, "oxygen_bond_angstrom": 1.852, "share_of_its_oxygens_on_Si": 0.12, "share_of_its_oxygens_on_Hf": 0.75}, "Sc": {"effective_coordination_number": 5.0, "oxygen_bond_angstrom": 2.076, "share_of_its_oxygens_on_Si": 0.38, "share_of_its_oxygens_on_Hf": 0.69}}, "Si_O_Si_bridges": 43, "oxygens_on_one_Si": 10, "O_O_bonds": 0}, "structure_from_the_learned_potentials": {"cell_angstrom": [10.5, 10.5, 28.0], "elements": "O O O O Si O O Si O Si O Si O O O O O Si Si O O Si Si Si O Si O O O Si O O O Si Si O O O Si O Si O O Si O Si O O Si O O O O O Si O O O O O O Si O Si Si O O O Si O O Si O O Hf O O O O O Hf O Hf Hf O O O Hf Hf O Hf Hf O O Hf Hf O O O O O O O O O Hf O O Hf Hf O O O O O O O Hf O O O Hf Hf Hf O Hf Hf O O O Hf O O O Hf O O O Hf O Hf O Hf O O O O Sc O O O O Sc Sc O Sc O O Ga O O Ga Sc Sc", "tags": "11101010110011101010101001111111010100000111000000000001100111001111000111221212221211212222211111112212122121221211212111211122221221122111212211111111111111111111", "positions_angstrom": [[3.162, 1.259, 13.383], [7.597, 8.36, 9.329], [8.903, 2.342, 12.226], [5.884, 2.443, 5.299], [0.483, 10.325, 10.495], [0.564, 1.267, 5.214], [6.163, 1.244, 12.333], [8.22, 1.629, 8.099], [8.636, 6.065, 9.298], [3.232, 3.859, 10.317], [4.979, 0.571, 7.064], [3.121, 4.092, 7.482], [6.623, 9.461, 11.429], [0.532, 8.975, 9.579], [1.968, 4.669, 10.996], [8.508, 2.124, 5.059], [9.52, 10.314, 11.193], [9.2, 8.319, 5.676], [1.415, 7.873, 8.796], [8.0, 7.351, 5.07], [5.615, 0.788, 9.743], [5.835, 0.018, 8.317], [6.701, 8.002, 10.629], [1.862, 1.843, 8.576], [3.276, 1.653, 5.43], [4.381, 7.784, 8.878], [8.368, 2.096, 9.654], [3.446, 4.771, 8.944], [10.254, 3.862, 10.078], [0.617, 5.265, 10.363], [8.019, 4.416, 11.236], [0.92, 6.327, 9.137], [7.012, 6.582, 7.347], [8.572, 5.92, 10.93], [3.934, 6.487, 5.969], [2.903, 8.02, 9.453], [9.583, 1.3, 7.296], [5.411, 6.386, 5.274], [4.66, 1.943, 6.249], [0.157, 7.94, 5.027], [6.974, 6.236, 5.746], [0.622, 9.996, 15.255], [2.926, 2.341, 9.713], [8.952, 3.136, 10.76], [1.915, 0.639, 7.484], [9.534, 1.0, 5.692], [1.792, 3.168, 7.614], [2.84, 7.321, 5.109], [8.152, 7.243, 8.307], [7.395, 0.229, 7.911], [2.162, 9.77, 5.224], [4.149, 7.168, 7.41], [7.429, 4.682, 5.428], [3.195, 5.057, 6.194], [1.643, 8.293, 5.606], [2.809, 9.29, 13.876], [5.32, 7.27, 10.149], [9.048, 9.944, 5.425], [7.467, 2.858, 7.341], [7.559, 7.004, 11.571], [4.113, 10.063, 11.583], [5.516, 0.224, 11.249], [4.41, 3.12, 7.338], [1.981, 0.748, 5.839], [2.892, 10.326, 12.628], [0.72, 1.172, 9.591], [5.238, 9.084, 8.514], [1.564, 10.281, 11.704], [7.337, 3.072, 5.733], [9.196, 7.953, 7.279], [1.437, 8.235, 7.203], [10.277, 5.838, 15.341], [2.391, 8.771, 17.059], [0.542, 0.635, 18.876], [2.269, 0.538, 22.545], [0.517, 6.937, 22.969], [4.039, 0.667, 19.115], [2.273, 9.785, 20.961], [7.445, 3.418, 19.205], [5.77, 9.792, 20.958], [9.268, 0.539, 22.543], [5.77, 7.265, 21.158], [7.525, 2.177, 17.316], [5.769, 0.542, 22.542], [0.58, 3.374, 19.266], [5.673, 3.646, 17.134], [5.769, 2.015, 21.152], [8.182, 0.415, 12.468], [7.521, 8.379, 21.441], [7.52, 4.496, 22.914], [5.769, 5.791, 22.546], [0.521, 3.124, 21.443], [4.021, 4.496, 22.918], [7.626, 5.946, 18.73], [5.387, 5.293, 15.494], [0.51, 2.147, 17.547], [7.577, 0.694, 18.906], [7.552, 8.67, 19.298], [3.972, 5.882, 19.233], [5.787, 8.676, 17.332], [0.52, 4.494, 22.914], [9.27, 7.26, 21.148], [2.355, 3.529, 17.366], [7.523, 6.939, 22.968], [1.03, 2.293, 15.474], [7.52, 3.129, 21.44], [2.27, 7.257, 21.155], [5.54, 6.142, 17.404], [4.018, 8.377, 21.445], [9.29, 4.746, 18.804], [7.52, 9.746, 22.916], [0.518, 9.744, 22.912], [7.045, 6.442, 15.516], [2.27, 2.007, 21.154], [9.33, 3.284, 17.416], [3.956, 8.673, 19.302], [4.018, 6.937, 22.973], [5.764, 4.796, 18.894], [9.271, 2.01, 21.154], [9.019, 8.693, 17.105], [4.134, 3.361, 19.322], [2.204, 4.939, 18.901], [4.019, 3.128, 21.443], [7.31, 7.342, 17.255], [9.262, 5.129, 14.337], [2.323, 9.983, 18.765], [2.269, 5.788, 22.547], [5.769, 4.543, 20.96], [4.019, 1.687, 22.969], [4.021, 9.746, 22.918], [4.12, 2.155, 17.74], [7.518, 1.689, 22.967], [9.267, 9.788, 20.958], [0.407, 5.938, 19.172], [5.829, 10.04, 18.81], [9.27, 4.537, 20.957], [0.52, 1.686, 22.972], [0.518, 8.676, 19.225], [9.198, 9.978, 18.821], [6.119, 4.224, 13.831], [9.269, 5.79, 22.541], [3.855, 3.658, 14.902], [0.52, 8.374, 21.44], [2.272, 4.536, 20.962], [1.278, 5.256, 15.011], [5.735, 1.04, 17.249], [8.432, 10.158, 14.166], [0.492, 7.361, 17.661], [9.688, 5.835, 16.916], [4.306, 3.673, 11.47], [2.189, 6.325, 17.413], [2.509, 0.963, 17.162], [2.271, 7.767, 15.191], [4.697, 2.9, 13.209], [9.262, 0.794, 17.023], [8.047, 3.689, 13.928], [10.123, 6.054, 11.407], [7.698, 2.458, 15.349], [2.134, 3.78, 15.471], [3.968, 6.688, 15.369], [0.262, 7.412, 15.354], [9.405, 9.942, 15.688], [3.964, 7.357, 17.737], [2.11, 0.579, 15.189]]}, "structure_after_r2SCAN": {"cell_angstrom": [10.5, 10.5, 28.0], "elements": "O O O O Si O O Si O Si O Si O O O O O Si Si O O Si Si Si O Si O O O Si O O O Si Si O O O Si O Si O O Si O Si O O Si O O O O O Si O O O O O O Si O Si Si O O O Si O O Si O O Hf O O O O O Hf O Hf Hf O O O Hf Hf O Hf Hf O O Hf Hf O O O O O O O O O Hf O O Hf Hf O O O O O O O Hf O O O Hf Hf Hf O Hf Hf O O O Hf O O O Hf O O O Hf O Hf O Hf O O O O Sc O O O O Sc Sc O Sc O O Ga O O Ga Sc Sc", "tags": "11101010110011101010101001111111010100000111000000000001100111001111000111221212221211212222211111112212122121221211212111211122221221122111212211111111111111111111", "positions_angstrom": [[3.275, 1.199, 13.114], [7.591, 8.338, 9.325], [9.288, 2.407, 12.081], [5.884, 2.443, 5.299], [0.394, 10.366, 10.458], [0.564, 1.267, 5.214], [6.292, 1.198, 12.278], [8.22, 1.629, 8.099], [8.658, 6.048, 9.258], [3.249, 3.864, 10.296], [4.979, 0.571, 7.064], [3.121, 4.092, 7.482], [6.664, 9.372, 11.411], [0.44, 9.005, 9.527], [2.011, 4.705, 10.98], [8.508, 2.124, 5.059], [9.509, 10.403, 11.283], [9.2, 8.319, 5.676], [1.4, 7.937, 8.794], [8.0, 7.351, 5.07], [5.723, 0.837, 9.719], [5.835, 0.018, 8.317], [6.708, 7.948, 10.626], [1.862, 1.843, 8.576], [3.276, 1.653, 5.43], [4.368, 7.793, 8.883], [8.418, 2.134, 9.612], [3.46, 4.776, 8.929], [10.365, 3.933, 9.892], [0.694, 5.315, 10.281], [8.185, 4.381, 11.206], [0.983, 6.366, 9.068], [7.012, 6.582, 7.347], [8.647, 5.921, 10.885], [3.934, 6.487, 5.969], [2.892, 8.08, 9.446], [9.583, 1.3, 7.296], [5.411, 6.386, 5.274], [4.66, 1.943, 6.249], [0.157, 7.94, 5.027], [6.974, 6.236, 5.746], [0.365, 10.367, 14.102], [2.918, 2.344, 9.716], [9.158, 3.129, 10.632], [1.915, 0.639, 7.484], [9.534, 1.0, 5.692], [1.792, 3.168, 7.614], [2.84, 7.321, 5.109], [8.152, 7.243, 8.307], [7.395, 0.229, 7.911], [2.162, 9.77, 5.224], [4.149, 7.168, 7.41], [7.429, 4.682, 5.428], [3.195, 5.057, 6.194], [1.643, 8.293, 5.606], [2.857, 9.23, 13.544], [5.32, 7.226, 10.116], [9.048, 9.944, 5.425], [7.467, 2.858, 7.341], [7.564, 6.916, 11.533], [4.242, 10.022, 11.35], [5.687, 0.16, 11.181], [4.41, 3.12, 7.338], [1.981, 0.748, 5.839], [2.992, 10.279, 12.322], [0.653, 1.226, 9.544], [5.223, 9.097, 8.533], [1.673, 10.289, 11.432], [7.337, 3.072, 5.733], [9.196, 7.953, 7.279], [1.437, 8.235, 7.203], [10.462, 5.958, 14.776], [2.349, 9.025, 16.401], [0.618, 0.828, 18.336], [2.375, 0.719, 21.919], [0.622, 7.117, 22.344], [4.136, 0.874, 18.4], [2.378, 9.965, 20.335], [7.598, 3.599, 18.664], [5.876, 9.973, 20.332], [9.374, 0.72, 21.917], [5.875, 7.446, 20.532], [7.675, 2.14, 16.561], [5.875, 0.722, 21.916], [0.612, 3.551, 18.639], [6.074, 3.824, 16.473], [5.875, 2.196, 20.526], [8.298, 0.579, 12.785], [7.626, 8.559, 20.815], [7.626, 4.677, 22.289], [5.875, 5.972, 21.92], [0.627, 3.305, 20.817], [4.126, 4.676, 22.292], [7.799, 6.119, 18.121], [5.723, 5.448, 14.986], [0.577, 2.308, 16.959], [7.66, 0.866, 18.204], [7.614, 8.857, 18.665], [4.068, 6.06, 18.617], [5.839, 8.871, 16.725], [0.625, 4.675, 22.289], [9.376, 7.441, 20.523], [2.346, 3.735, 16.798], [7.628, 7.119, 22.342], [1.067, 2.439, 14.905], [7.626, 3.309, 20.815], [2.375, 7.438, 20.529], [5.69, 6.33, 16.872], [4.124, 8.557, 20.819], [9.397, 4.847, 18.183], [7.626, 9.927, 22.29], [0.624, 9.924, 22.286], [7.292, 6.622, 15.01], [2.375, 2.188, 20.528], [9.322, 3.355, 16.739], [4.044, 8.877, 18.675], [4.123, 7.118, 22.347], [5.955, 4.912, 18.29], [9.376, 2.191, 20.528], [9.273, 8.668, 16.686], [4.322, 3.519, 18.595], [2.299, 5.152, 18.294], [4.125, 3.308, 20.817], [7.393, 7.577, 16.758], [9.431, 5.2, 13.838], [2.401, 10.187, 18.16], [2.375, 5.968, 21.921], [5.875, 4.724, 20.334], [4.125, 1.868, 22.343], [4.127, 9.926, 22.292], [4.2, 2.379, 16.97], [7.624, 1.87, 22.341], [9.373, 9.968, 20.332], [0.532, 6.129, 18.61], [5.876, 10.253, 18.178], [9.376, 4.718, 20.331], [0.625, 1.866, 22.347], [0.635, 8.865, 18.643], [9.341, 10.131, 18.248], [6.301, 4.16, 13.508], [9.375, 5.971, 21.915], [4.004, 3.383, 14.792], [0.626, 8.554, 20.814], [2.378, 4.717, 20.336], [1.51, 5.46, 14.365], [5.8, 1.218, 16.519], [8.11, 9.659, 14.082], [0.59, 7.518, 17.112], [10.016, 5.811, 16.351], [4.347, 3.664, 11.418], [2.326, 6.545, 16.756], [2.498, 1.17, 16.608], [2.42, 7.573, 14.657], [4.865, 2.756, 13.04], [9.435, 0.788, 16.422], [8.267, 3.761, 13.378], [10.203, 6.112, 11.31], [8.0, 2.065, 14.448], [2.206, 3.873, 14.887], [4.178, 6.656, 14.76], [0.331, 7.561, 14.791], [9.545, 9.742, 15.178], [4.095, 7.531, 17.174], [2.046, 0.532, 14.724]]}, "run_times": ["melt and quench of 2 cells with the learned potential PET-MAD, 64 runs (164 atoms): 4,152 to 5,146 s each on 4 vCPUs (AMD EPYC).", "r²SCAN relaxation, 127 runs (164 atoms): 97 to 1,127 s each on 16 vCPUs (AMD EPYC, Intel Xeon).", "HSE06 single point, 4 runs (164 atoms): 407 to 981 s each on 16 vCPUs (AMD EPYC, Intel Xeon)."]}